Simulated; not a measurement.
{"formula": "RuAsP", "space_group": "Pmn2_1", "property": "Bader charges", "method": {"name": "r²SCAN, with Bader's analysis of the density", "program": "our DFT code", "known_error": "In our tests on over 100 crystals, our DFT code's and VASP's mean charges of an element differed by 0.01 e in the median, and by about 0.3 e at most, in perchlorates, where our DFT code's match a calculation with all the electrons."}, "notes": ["A Bader charge is not an oxidation state: in a salt it's usually smaller, and in an alloy it also counts how the atoms share the space.", "Our own script averages the atoms' charges, and gives any maximum of the density on a bond between two like atoms of a non-metal or metalloid to those atoms."], "values": {"mean_charges_e": {"Ru": 0.11, "As": 0.01, "P": -0.12}, "mean_basin_volumes_Å3": {"Ru": 14.8, "As": 16.9, "P": 15.4}}, "structure": {"cell": {"a": 2.947, "b": 5.284, "c": 6.049}, "sites": [["Ru", "2a", 0, 0.2332, 0], ["As", "2a", 0, 0.4119, 0.3769], ["P", "2a", 0, 0.0772, 0.6367]], "relaxed_in": "r²SCAN", "starting_structure": "a calculated one from the Open Quantum Materials Database"}, "ground_state": {"method": "r²SCAN", "program": "our DFT code", "energy_above_hull_meV_per_atom": 6, "magnetic_order": "none"}, "notes_on_the_results": {"notes": ["The remaining notes are on the crystal's structure and ground state.", "At its size, the gap in r²SCAN is typically 20 to 40% too narrow, by our tests, and can be under half the real one."]}, "run_times": {"this_property": ["Our DFT code, r²SCAN single point with Bader charges (6 atoms, 396 k-points): 19 s on 4 vCPUs (AMD EPYC)."]}}